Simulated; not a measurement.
{"material": "amorphous SiO₂/largely crystalline HfO₂ with an oxide layer of 75% Ga and 25% Ba", "family": "dipole layers between amorphous silica and largely crystalline hafnia", "design": {"dopant": "Ga", "codopant": "Ba", "share": 25}, "added_cations_1e14_per_cm2": {"Ba": 1.81, "Ga": 5.44}, "method": "Learned potentials made this structure. NEP89 quenched the two films, and PET-MAD relaxed them, and then, with every mass set to 25 u, melted the middle of the stack at 5000 K, held it at 3200 K for 4.5 ps, cooled it to 1400 K in 9 ps and then to 100 K, and relaxed it. r²SCAN at 500 eV (PAW, Γ point, dipole correction) then relaxed it for up to 12 steps, towards 0.12 eV/Å. Atoms tagged 0 stayed where the potentials put them, and those tagged 2 moved as one body. The undoped stacks' and crystalline oxides' values were calculated beforehand in the DFT code, with the same PAW files. A threshold shift is the vacuum step of a blank, which is the same stack with a layer of HfO₂, less this stack's.", "check_against_measurements": "This method missed its check: for six elements, differences between mean shifts were 0.32 V off, where 0.25 was allowed and predicting no change gives 0.44. That supports a large change's direction, and not its size. The other quantities are unchecked. No measured shift was compared for Ba. No measured shift was compared for Ga.", "limits": "There is no silicon channel, gate metal or fixed charge, and the layer was put at the interface by hand. The potentials have no explicit long-range electrostatics. PET-MAD's energies favour large dipoles more than r²SCAN's do, so it probably exaggerates differences between layers. The slab's free faces can set its gap. The melt's height is fixed by an assumed volume for each oxide, which the added thickness mostly repeats.", "note": "This is one small glass. Its step scatters from glass to glass by 0.6 to 1.2 V, depending on the layer, so only the mean of many is a prediction. A state's shares are as the DFT code divides it among the atoms, and another division would give other shares.", "zero_of_the_shifts": "The blank only adds HfO₂ to HfO₂, which should shift nothing, yet its vacuum step lies 0.26 ± 0.05 V from that of the stack with no layer, for an unknown cause. So the zero of these shifts is unsure by about that much, and those from the blank were mostly more negative than the measured ones.", "threshold_shift_of_all_cells_V": {"mean": -0.39, "standard_error": 0.079, "cells": 128, "mean_from_the_stack_with_no_layer": -0.126}, "r2SCAN": {"vacuum_step_hafnia_less_silica_eV": -0.912, "slab_gap_eV": 4.172, "highest_filled_state_shares": {"O": 0.95, "Si": 0.0, "Hf": 0.04, "Ga": 0.0, "Ba": 0.0}, "lowest_empty_state_shares": {"O": 0.6, "Si": 0.06, "Hf": 0.13, "Ga": 0.19, "Ba": 0.02}, "threshold_shift_V": -0.505, "largest_force_left_eV_per_angstrom": 0.059, "dopants": {"Ba": {"effective_coordination_number": 6.73, "oxygen_bond_angstrom": 2.789, "share_of_its_oxygens_on_Si": 0.64, "share_of_its_oxygens_on_Hf": 0.5}, "Ga": {"effective_coordination_number": 4.02, "oxygen_bond_angstrom": 1.864, "share_of_its_oxygens_on_Si": 0.59, "share_of_its_oxygens_on_Hf": 0.41}}, "Si_O_Si_bridges": 39, "oxygens_on_one_Si": 18, "O_O_bonds": 0}, "structure_from_the_learned_potentials": {"cell_angstrom": [10.5, 10.5, 29.0], "elements": "O O O O O O Si O O O O O Si Si O O Si O O Si O O Si Si O O O Si O Si Si O O O O O Si O O O Si O O Si Si Si O Si Si Si Si Si O O Si Si O O O O O Si O O Si O O O O O O O Hf O Hf Hf O Hf Hf Hf O Hf O O O O O O O Hf Hf O Hf Hf O O O O Hf O O O Hf O O O O Hf O O O O O Hf O O O Hf Hf Hf O Hf O O O Hf Hf O O O O O O O O O O Hf Hf O O O Hf O Ga Ga Ga O O O Ga O O Ga Ga O O Ba O O Ba O O", "tags": "1101110100001111010000111111010101100110101000101111100111111001100000012111212122221221212121112122112121121112211121111222212211221222212111221111111111111111111", "positions_angstrom": [[8.473, 4.673, 12.543], [7.665, 9.817, 11.9], [5.738, 10.232, 6.359], [5.845, 8.663, 13.467], [7.397, 7.821, 15.368], [4.77, 1.296, 10.529], [6.43, 6.566, 7.587], [1.059, 7.248, 9.554], [1.25, 0.537, 7.472], [0.655, 1.933, 5.351], [3.642, 8.702, 6.797], [6.142, 5.999, 9.109], [4.781, 4.48, 11.856], [5.148, 6.872, 10.074], [10.054, 1.359, 9.166], [7.072, 1.842, 12.343], [0.728, 7.141, 7.988], [2.253, 1.807, 9.534], [9.621, 7.134, 5.441], [8.644, 1.46, 8.326], [10.139, 5.967, 7.745], [3.02, 0.403, 5.679], [1.244, 8.221, 16.395], [0.511, 1.275, 13.086], [5.896, 8.101, 10.842], [9.405, 1.136, 13.167], [7.685, 7.181, 12.58], [0.887, 6.792, 11.077], [0.461, 9.756, 5.246], [8.98, 6.194, 12.632], [0.999, 1.764, 8.508], [5.974, 3.812, 11.047], [2.16, 6.698, 7.335], [0.993, 0.108, 12.076], [4.48, 5.98, 11.27], [4.944, 6.432, 6.872], [1.363, 0.512, 5.855], [7.645, 2.322, 9.268], [3.968, 1.014, 15.639], [7.773, 0.113, 8.1], [3.52, 0.748, 9.705], [8.379, 9.39, 5.929], [7.163, 3.167, 14.871], [7.14, 9.61, 6.986], [4.124, 10.233, 6.736], [3.674, 7.267, 7.508], [5.404, 4.619, 13.357], [10.28, 2.947, 6.336], [2.209, 9.548, 11.854], [6.566, 9.152, 14.895], [6.809, 8.438, 12.134], [7.083, 6.592, 16.37], [1.435, 5.298, 11.471], [0.056, 8.493, 7.392], [9.87, 8.713, 5.94], [7.906, 0.556, 12.954], [8.857, 1.126, 16.258], [1.725, 7.96, 11.908], [3.386, 3.663, 11.981], [9.806, 6.732, 11.33], [1.014, 2.748, 12.603], [9.252, 5.818, 6.389], [8.962, 2.128, 6.874], [9.968, 6.43, 13.883], [1.909, 4.116, 12.493], [9.746, 4.379, 5.745], [3.961, 7.389, 9.103], [6.796, 8.162, 7.65], [7.65, 5.815, 6.794], [4.055, 0.388, 8.23], [0.745, 3.134, 7.652], [2.915, 9.918, 10.452], [5.136, 6.74, 22.224], [8.769, 4.276, 20.112], [4.925, 0.436, 17.447], [8.736, 5.547, 18.568], [5.135, 2.856, 23.697], [7.076, 8.371, 19.595], [3.385, 4.152, 23.327], [8.669, 3.284, 16.115], [1.636, 2.857, 23.7], [6.887, 9.403, 23.325], [10.386, 0.373, 21.939], [6.885, 2.902, 21.743], [10.446, 4.408, 17.971], [5.138, 8.108, 23.695], [5.135, 0.049, 23.749], [2.54, 8.813, 15.592], [3.384, 2.902, 21.742], [1.599, 5.671, 18.37], [3.386, 9.403, 23.325], [6.526, 9.997, 18.587], [6.883, 4.152, 23.327], [10.326, 3.02, 19.551], [3.751, 9.853, 18.635], [1.615, 6.901, 20.095], [3.386, 0.374, 21.935], [8.653, 2.797, 18.109], [8.634, 6.739, 22.225], [10.389, 8.153, 21.738], [8.902, 9.463, 19.104], [8.542, 1.566, 20.083], [10.386, 9.4, 23.326], [1.604, 1.786, 20.106], [3.387, 5.625, 21.938], [10.3, 6.82, 18.302], [5.558, 9.517, 16.057], [1.635, 6.738, 22.223], [5.013, 4.375, 19.944], [1.329, 6.55, 16.146], [6.813, 4.669, 18.344], [8.636, 8.108, 23.696], [8.635, 0.049, 23.754], [6.789, 3.101, 19.632], [3.322, 1.719, 18.1], [5.159, 1.855, 20.133], [10.386, 2.9, 21.745], [8.205, 0.735, 18.216], [0.008, 8.359, 19.598], [3.41, 3.07, 19.606], [6.378, 1.851, 17.777], [5.137, 1.489, 22.224], [3.387, 8.152, 21.74], [1.635, 5.298, 23.75], [5.135, 5.298, 23.752], [5.025, 5.731, 18.434], [1.635, 1.489, 22.227], [8.637, 2.858, 23.7], [7.158, 7.155, 17.947], [3.457, 4.457, 17.893], [8.632, 5.298, 23.753], [6.884, 5.625, 21.937], [1.582, 9.586, 20.126], [6.889, 8.153, 21.739], [1.635, 8.107, 23.694], [6.888, 0.377, 21.937], [1.636, 0.048, 23.752], [3.165, 8.27, 19.613], [10.384, 4.152, 23.329], [10.449, 9.046, 15.887], [5.212, 7.317, 19.917], [8.598, 7.045, 20.114], [8.638, 1.49, 22.228], [10.383, 5.625, 21.939], [0.498, 5.363, 14.9], [7.094, 3.672, 13.104], [1.992, 0.442, 18.824], [1.131, 0.878, 14.603], [3.351, 6.896, 18.166], [7.439, 10.426, 14.378], [0.01, 0.358, 16.127], [3.213, 9.71, 13.111], [8.282, 5.467, 16.384], [6.371, 2.113, 10.493], [2.864, 10.431, 14.757], [10.307, 3.726, 15.229], [5.556, 6.015, 16.294], [4.53, 3.462, 15.606], [0.422, 0.892, 17.872], [2.087, 4.828, 13.96], [3.767, 7.078, 14.124], [1.63, 4.227, 19.766], [1.441, 8.614, 17.966]]}, "structure_after_r2SCAN": {"cell_angstrom": [10.5, 10.5, 29.0], "elements": "O O O O O O Si O O O O O Si Si O O Si O O Si O O Si Si O O O Si O Si Si O O O O O Si O O O Si O O Si Si Si O Si Si Si Si Si O O Si Si O O O O O Si O O Si O O O O O O O Hf O Hf Hf O Hf Hf Hf O Hf O O O O O O O Hf Hf O Hf Hf O O O O Hf O O O Hf O O O O Hf O O O O O Hf O O O Hf Hf Hf O Hf O O O Hf Hf O O O O O O O O O O Hf Hf O O O Hf O Ga Ga Ga O O O Ga O O Ga Ga O O Ba O O Ba O O", "tags": "1101110100001111010000111111010101100110101000101111100111111001100000012111212122221221212121112122112121121112211121111222212211221222212111221111111111111111111", "positions_angstrom": [[8.413, 4.81, 12.481], [7.634, 9.945, 11.839], [5.738, 10.232, 6.359], [5.757, 8.839, 13.356], [7.255, 8.025, 15.298], [4.763, 1.376, 10.502], [6.43, 6.566, 7.587], [1.057, 7.319, 9.54], [1.25, 0.537, 7.472], [0.655, 1.933, 5.351], [3.642, 8.702, 6.797], [6.142, 5.999, 9.109], [4.729, 4.597, 11.857], [5.168, 6.924, 10.058], [10.054, 1.354, 9.161], [7.031, 1.974, 12.298], [0.728, 7.141, 7.988], [2.258, 1.842, 9.514], [9.621, 7.134, 5.441], [8.644, 1.46, 8.326], [10.139, 5.967, 7.745], [3.02, 0.403, 5.679], [1.085, 8.432, 16.335], [0.45, 1.43, 13.033], [5.909, 8.2, 10.744], [9.351, 1.256, 13.102], [7.604, 7.307, 12.546], [0.817, 6.928, 11.069], [0.461, 9.756, 5.246], [8.906, 6.335, 12.571], [0.999, 1.764, 8.508], [5.908, 3.905, 11.041], [2.16, 6.698, 7.335], [0.967, 0.288, 12.012], [4.473, 6.1, 11.278], [4.944, 6.432, 6.872], [1.363, 0.512, 5.855], [7.642, 2.341, 9.252], [3.831, 1.237, 15.584], [7.773, 0.113, 8.1], [3.523, 0.788, 9.694], [8.379, 9.39, 5.929], [7.091, 3.34, 14.824], [7.14, 9.61, 6.986], [4.124, 10.233, 6.736], [3.674, 7.267, 7.508], [5.353, 4.759, 13.345], [10.28, 2.947, 6.336], [2.147, 9.679, 11.842], [6.428, 9.347, 14.804], [6.762, 8.574, 12.068], [6.927, 6.814, 16.314], [1.365, 5.443, 11.475], [0.056, 8.493, 7.392], [9.87, 8.713, 5.94], [7.852, 0.686, 12.894], [8.719, 1.347, 16.196], [1.618, 8.11, 11.907], [3.32, 3.805, 11.982], [9.727, 6.868, 11.262], [0.936, 2.916, 12.576], [9.252, 5.818, 6.389], [8.962, 2.128, 6.874], [9.89, 6.596, 13.816], [1.848, 4.271, 12.494], [9.746, 4.379, 5.745], [3.961, 7.389, 9.103], [6.796, 8.162, 7.65], [7.65, 5.815, 6.794], [4.055, 0.388, 8.23], [0.745, 3.134, 7.652], [2.91, 9.974, 10.453], [4.948, 7.007, 22.156], [8.592, 4.52, 20.05], [4.77, 0.656, 17.378], [8.56, 5.802, 18.517], [4.947, 3.123, 23.629], [6.904, 8.619, 19.524], [3.197, 4.419, 23.259], [8.58, 3.516, 16.069], [1.448, 3.124, 23.632], [6.699, 9.67, 23.257], [10.198, 0.64, 21.871], [6.697, 3.169, 21.675], [10.25, 4.648, 17.9], [4.95, 8.375, 23.627], [4.947, 0.315, 23.681], [2.403, 9.006, 15.561], [3.195, 3.168, 21.674], [1.414, 5.93, 18.305], [3.198, 9.67, 23.257], [6.364, 10.21, 18.46], [6.695, 4.419, 23.259], [10.142, 3.276, 19.491], [3.586, 10.082, 18.55], [1.43, 7.167, 20.027], [3.198, 0.641, 21.867], [8.48, 3.03, 18.046], [8.445, 7.005, 22.157], [10.201, 8.42, 21.671], [8.721, 9.72, 19.056], [8.341, 1.813, 20.016], [10.198, 9.667, 23.258], [1.418, 2.043, 20.033], [3.199, 5.892, 21.87], [10.116, 7.071, 18.234], [5.38, 9.722, 15.928], [1.447, 7.005, 22.155], [4.823, 4.63, 19.888], [1.179, 6.759, 16.101], [6.641, 4.925, 18.308], [8.448, 8.374, 23.628], [8.447, 0.316, 23.686], [6.608, 3.342, 19.569], [3.163, 1.955, 18.037], [4.974, 2.102, 20.062], [10.198, 3.167, 21.677], [8.033, 0.976, 18.144], [-0.166, 8.616, 19.532], [3.227, 3.328, 19.533], [6.201, 2.09, 17.717], [4.949, 1.756, 22.156], [3.199, 8.418, 21.672], [1.447, 5.565, 23.682], [4.947, 5.565, 23.684], [4.843, 5.973, 18.382], [1.447, 1.755, 22.159], [8.449, 3.125, 23.632], [7.008, 7.405, 17.872], [3.29, 4.692, 17.827], [8.444, 5.565, 23.685], [6.696, 5.891, 21.869], [1.407, 9.849, 20.052], [6.701, 8.42, 21.671], [1.447, 8.374, 23.626], [6.7, 0.643, 21.869], [1.448, 0.315, 23.684], [2.988, 8.521, 19.544], [10.196, 4.419, 23.261], [10.298, 9.252, 15.802], [5.04, 7.572, 19.839], [8.413, 7.298, 20.049], [8.449, 1.757, 22.16], [10.195, 5.892, 21.871], [0.412, 5.547, 14.85], [7.036, 3.813, 13.059], [1.825, 0.698, 18.758], [1.034, 1.048, 14.554], [3.169, 7.126, 18.116], [7.347, 10.592, 14.314], [-0.135, 0.561, 16.059], [3.133, 9.848, 13.108], [8.111, 5.677, 16.328], [6.352, 2.218, 10.475], [2.759, 10.61, 14.728], [10.228, 3.915, 15.18], [5.396, 6.252, 16.239], [4.397, 3.67, 15.574], [0.278, 1.122, 17.784], [2.026, 4.994, 13.956], [3.69, 7.266, 14.141], [1.443, 4.484, 19.69], [1.268, 8.831, 17.905]]}, "run_times": ["melt and quench of 2 cells with the learned potential PET-MAD, 64 runs (163 atoms): 2,168 to 7,586 s each on 4 vCPUs (AMD EPYC, Intel Xeon).", "r²SCAN relaxation, 128 runs (163 atoms): 116 to 710 s each on 16 vCPUs (AMD EPYC, Intel Xeon).", "HSE06 single point, 4 runs (163 atoms): 454 to 679 s each on 16 vCPUs (AMD EPYC)."]}